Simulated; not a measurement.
{"formula": "YFe2Co", "space_group": "R-3m", "property": "orbital make-up of the electronic states", "method": {"name": "r²SCAN, with Löwdin's projections of the states", "program": "our DFT code", "known_error": "In our tests on 61 crystals, our DFT code and VASP agreed within 0.05 eV on a centre and 1 point on a share nine times in ten, but another choice of orbitals often changes a share by 10 to 60% of itself, and typically moves a centre by 0.1 eV, or by 0.3 for an early metal's d and 0.7 for a metal's p."}, "notes": ["Our DFT code projects the states on free atoms' orbitals, made orthogonal by Löwdin's method, and our own script averages over energy, so counts and shares are approximate.", "A shell's centre is the mean energy of the middle 80% of its filled states, over all its element's atoms, and its marks are the means around their 10% and 90% points. Its count includes its share of the bonds, so a formally empty shell has one too.", "Energies are from the Fermi level, and states are counted down to −12 eV, or −17 for Y 4d. A shell may have gaps between its marks, so its centre is a mean and needn't be a level. Weight in a distant band can pull a mark far out, and the centre too.", "Densities of states are of both spins, and are converged to about 5%, except beside narrow peaks and in dips. Those at the Fermi level are averaged over about 0.1 eV, so beside a steep edge they take in its tail.", "The rest of the states lies in shells that aren't named, such as most elements' outer s, or in no orbital, as between the atoms. Most metals' empty p shells aren't projected on, so their neighbours' counts and shares take in part of that weight.", "The d shell of Y is wide enough to take in part of the neighbours' states, so its weight in the filled states and at the Fermi level can be too high.", "The remaining notes are on the crystal's structure and ground state.", "r²SCAN puts the magnetic metals Cr, Fe and Co too low in energy beside many of their compounds, so one that has been made can seem unstable, most of all where that element is among its competing phases.", "r²SCAN can give a metal moments that are too large, or that the real one lacks, and can choose the wrong order."], "values": {"filled_shells": {"Y 4d": {"electrons_per_atom": 2.4, "centre_eV": -2.19, "lower_mark_eV": -4.5, "upper_mark_eV": -0.5}, "Fe 3d": {"electrons_per_atom": 6.7, "centre_eV": -2.66, "lower_mark_eV": -4.3, "upper_mark_eV": -0.9}, "Co 3d": {"electrons_per_atom": 7.8, "centre_eV": -2.53, "lower_mark_eV": -4.3, "upper_mark_eV": -1.2}}, "states_at_the_fermi_level_per_eV_per_atom": 0.46, "mean_states_per_eV_per_atom_in_ranges_from_the_fermi_level": {"−1.5 to 0 eV": 1.06, "−0.3 to 0 eV": 0.53, "0 to 0.3 eV": 0.66, "0 to 1.5 eV": 0.95}, "shares_at_the_fermi_level_percent": {"Fe 3d": 39, "Y 4d": 21, "Co 3d": 16, "the rest": 24}, "states_at_the_fermi_level_per_eV_per_atom_of_its_element": {"Y 4d": 0.4, "Fe 3d": 0.36, "Co 3d": 0.29}}, "structure": {"cell": {"a": 5.156, "c": 24.219}, "sites": [["Y", "3a", 0, 0, 0], ["Y", "6c", 0, 0, 0.1421], ["Fe", "18h", 0.1657, 0.8343, 0.4141], ["Co", "3b", 0, 0, 0.5], ["Co", "6c", 0, 0, 0.3321]], "relaxed_in": "r²SCAN", "starting_structure": "a calculated one from the Open Quantum Materials Database"}, "ground_state": {"method": "r²SCAN", "program": "our DFT code", "energy_above_hull_meV_per_atom": 56, "magnetic_order": "ferromagnetic"}, "notes_on_the_results": {"notes": ["Within 1.5 eV of the Fermi level the density of states, per eV and atom and averaged over about 0.1 eV, is highest (1.72) at −1.35 eV. Within 1.5 eV of the Fermi level it is lowest (0.46) at +0.05 eV."]}, "run_times": {"this_property": ["Our DFT code, r²SCAN single point with density of states (12 atoms, 8×8×8 k-mesh, 15×15×15 k-mesh for the density of states, spin-polarised): 2.1 min on 16 vCPUs (Intel Xeon)."]}}